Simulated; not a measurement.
{"formula": "Sn4BiSb5", "space_group": "I4/mmm", "property": "Mössbauer parameters", "of": {"nucleus": "121Sb"}, "method": {"name": "r²SCAN+rVV10", "program": "dft", "known_error": "In our tests its isomer shifts missed 16 measured ones by 0.5 mm/s on average, and its quadrupole couplings missed 83 measured ones of various elements, three of them Sb's, by 10% in the median."}, "notes": ["The parameters are for atoms at rest. Velocities are for the γ ray of 37.13 keV. The coupling is eQVzz, for the ground level's tabulated quadrupole moment Q of −543 mb (Stone, IAEA, INDC(NDS)-0833, 2021). A site's number counts its element's sites in the structure's order.", "The isomer shift is against InSb, from the density at the nucleus by a straight line that is fitted to the measured shifts of 16 sites. In our tests that line put InSb itself at +0.47 mm/s, and not at zero. How well it ranks similar crystals hasn't been tested.", "Spin–orbit coupling is left out, which can move the gradients at and beside Sn, Bi and Sb. In our tests it moved some heavy elements' by next to nothing, and Bi's in Bi₂Se₃ by over half."], "caution": "Some of these results are doubtful; see the notes after them.", "structure": {"cell": {"a": 4.36, "c": 30.605}, "sites": [["Sn", "4e", 0, 0, 0.2009], ["Sn", "4e", 0, 0, 0.3999], ["Bi", "2a", 0, 0, 0], ["Sb", "2b", 0, 0, 0.5], ["Sb", "4e", 0, 0, 0.1022], ["Sb", "4e", 0, 0, 0.3003]], "relaxed_in": "r²SCAN+rVV10", "starting_structure": "a calculated one from the Alexandria database"}, "values": {"sites": {"Sb1": {"isomer_shift_mm_per_s": -1.71, "quadrupole_coupling_mm_per_s": 1.51, "Vzz_1e21_V_per_m2": -3.44, "asymmetry": 0, "Vzz_axis": "along c (towards a neighbouring Sn)"}, "Sb2": {"isomer_shift_mm_per_s": -1.46, "quadrupole_coupling_mm_per_s": -1.33, "Vzz_1e21_V_per_m2": 3.03, "asymmetry": 0, "Vzz_axis": "along c (along its bonds to Bi and Sn)"}, "Sb3": {"isomer_shift_mm_per_s": -1.4, "quadrupole_coupling_mm_per_s": -0.32}}, "mean_isomer_shift_mm_per_s": -1.49}, "ground_state": {"method": "r²SCAN+rVV10", "program": "dft", "energy_above_hull_meV_per_atom": 21, "magnetic_order": "none"}, "notes_on_the_results": {"notes": ["At Sb3, a coarser mesh of k-points changes the quadrupole coupling by 0.24 mm/s.", "So its gradient, in 10²¹ V/m², isn't given as a value: Vzz = +0.72 along c (towards a neighbouring Sn) and η = 0.", "By Löwdin's projections, Sb1's valence shell holds 1.72 s and 3.34 p electrons, of which the p orbital along the axis of Vzz holds 1.13 electrons, and the two across it 1.11 each on average; Sb2's valence shell holds 1.68 s and 3.34 p electrons, of which the p orbital along the axis of Vzz holds 1.09 electrons, and the two across it 1.13 each on average; Sb3's valence shell holds 1.67 s and 3.34 p electrons, of which the p orbital along the axis of Vzz holds 1.10 electrons, and the two across it 1.12 each on average. These counts move charge from anions to cations, so they compare only between sites with like neighbours, and to about 0.03 electron. In our tests an imbalance of under 0.2 electron followed the gradient poorly. In a few test crystals an s electron was worth about −19 mm/s of shift, and a p electron +1."]}, "run_times": {"this_property": ["r²SCAN+rVV10 single point with electric field gradients, 2 runs (10 atoms): 10 s (675 k-points) and 19 s (1,600 k-points) on 16 vCPUs (AMD EPYC).", "r²SCAN+rVV10 single point (10 atoms, 288 k-points): 33 s on 4 vCPUs (AMD EPYC).", "Together these used 9.9 vCPU-minutes."]}}